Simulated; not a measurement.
{"series": "Ions by the loss of X from Si(OMe)2X, in the gas", "what_changes": "the ligand X", "about": "These values are gathered from the members' own records, and the series may have further members that aren't given here. A pair of members is compared in the methods that have both. The methods disagree on it if two put it in opposite orders, each by more than any stated margin, and it's otherwise too close to tell if one is within that margin. Signs are counted likewise. A percentage is null where the mean size is within the margin. Agreement between methods doesn't show that they're right.", "quantities": [{"quantity": "the threshold at 0 K of dissociative attachment, with the electron on what is lost, in eV", "methods_and_checks": ["A threshold is the least energy that an electron has to bring for the parts at rest, with no barrier or resonance calculated, and a negative one means that the step gives out energy. Single points in PySCF, in a triple-zeta basis with diffuse functions (quadruple zeta for CCSD(T)), on ωB97X-D3(BJ) structures, with a shared spin–orbit shift and, unless the value is vertical, zero-point energy. A member may never have been made. Each ion has the lowest form that any start reached. Other isomers weren't searched for, and may lie lower. Thresholds of attachment aren't checked against measurements."], "members": [{"member": "e⁻ + SiH(OMe)2 → Si(OMe)2 + H⁻ (X = H)", "ωB97M-V": 0.79, "PBE0-D3(BJ)": 1.19, "r²SCAN-D4": 1.24, "B2GP-PLYP-D3(BJ)": 1.19, "CCSD(T)": 0.96}, {"member": "e⁻ + SiMe(OMe)2 → Si(OMe)2 + CH3⁻ (X = Me)", "ωB97M-V": 1.5, "PBE0-D3(BJ)": 1.9, "r²SCAN-D4": 1.92, "B2GP-PLYP-D3(BJ)": 1.71, "CCSD(T)": 1.6}, {"member": "e⁻ + SiEt(OMe)2 → Si(OMe)2 + C2H5⁻ (X = Et)", "ωB97M-V": 1.62, "PBE0-D3(BJ)": 2.0, "r²SCAN-D4": 2.03, "B2GP-PLYP-D3(BJ)": 1.84, "CCSD(T)": 1.73}, {"member": "e⁻ + Si(nPr)(OMe)2 → Si(OMe)2 + nPr⁻ (X = nPr, propyl)", "ωB97M-V": 1.48, "PBE0-D3(BJ)": 1.83, "r²SCAN-D4": 1.84, "B2GP-PLYP-D3(BJ)": 1.67, "CCSD(T)": 1.56}, {"member": "e⁻ + SiPh(OMe)2 → Si(OMe)2 + Ph⁻ (X = Ph)", "ωB97M-V": 0.87, "PBE0-D3(BJ)": 1.32, "r²SCAN-D4": 1.35, "B2GP-PLYP-D3(BJ)": 1.14}, {"member": "e⁻ + SiF(OMe)2 → Si(OMe)2 + F⁻ (X = F)", "ωB97M-V": 1.02, "PBE0-D3(BJ)": 1.31, "r²SCAN-D4": 1.49, "B2GP-PLYP-D3(BJ)": 1.18, "CCSD(T)": 1.17}, {"member": "e⁻ + SiCl(OMe)2 → Si(OMe)2 + Cl⁻ (X = Cl)", "ωB97M-V": -0.99, "PBE0-D3(BJ)": -0.63, "r²SCAN-D4": -0.53, "B2GP-PLYP-D3(BJ)": -0.78, "CCSD(T)": -0.85}, {"member": "e⁻ + SiBr(OMe)2 → Si(OMe)2 + Br⁻ (X = Br)", "ωB97M-V": -1.39, "PBE0-D3(BJ)": -1.03, "r²SCAN-D4": -0.94, "B2GP-PLYP-D3(BJ)": -1.17, "CCSD(T)": -1.29}, {"member": "e⁻ + SiI(OMe)2 → Si(OMe)2 + I⁻ (X = I)", "ωB97M-V": -1.82, "PBE0-D3(BJ)": -1.43, "r²SCAN-D4": -1.37, "B2GP-PLYP-D3(BJ)": -1.56, "CCSD(T)": -1.73}, {"member": "e⁻ + Si(NH2)(OMe)2 → Si(OMe)2 + NH2⁻ (X = NH2, amido)", "ωB97M-V": 1.62, "PBE0-D3(BJ)": 1.98, "r²SCAN-D4": 2.04, "B2GP-PLYP-D3(BJ)": 1.8, "CCSD(T)": 1.7}, {"member": "e⁻ + Si(NMe2)(OMe)2 → Si(OMe)2 + NMe2⁻ (X = NMe2, dimethylamido)", "ωB97M-V": 1.3, "PBE0-D3(BJ)": 1.57, "r²SCAN-D4": 1.6, "B2GP-PLYP-D3(BJ)": 1.5, "CCSD(T)": 1.45}, {"member": "e⁻ + Si(NEtMe)(OMe)2 → Si(OMe)2 + NEtMe⁻ (X = NEtMe, ethylmethylamido)", "ωB97M-V": 1.18, "PBE0-D3(BJ)": 1.45, "r²SCAN-D4": 1.47, "B2GP-PLYP-D3(BJ)": 1.37, "CCSD(T)": 1.32}, {"member": "e⁻ + Si(NEt2)(OMe)2 → Si(OMe)2 + NEt2⁻ (X = NEt2, diethylamido)", "ωB97M-V": 1.07, "PBE0-D3(BJ)": 1.35, "r²SCAN-D4": 1.35, "B2GP-PLYP-D3(BJ)": 1.27}, {"member": "e⁻ + Si(OH)(OMe)2 → Si(OMe)2 + OH⁻ (X = OH, hydroxo)", "ωB97M-V": 1.49, "PBE0-D3(BJ)": 1.82, "r²SCAN-D4": 1.94, "B2GP-PLYP-D3(BJ)": 1.64, "CCSD(T)": 1.58}, {"member": "e⁻ + Si(OMe)3 → Si(OMe)2 + OCH3⁻ (X = OMe, methoxo)", "ωB97M-V": 1.14, "PBE0-D3(BJ)": 1.39, "r²SCAN-D4": 1.5, "B2GP-PLYP-D3(BJ)": 1.34, "CCSD(T)": 1.29}, {"member": "e⁻ + Si(OMe)2(OEt) → Si(OMe)2 + OEt⁻ (X = OEt, ethoxo)", "ωB97M-V": 1.03, "PBE0-D3(BJ)": 1.28, "r²SCAN-D4": 1.37, "B2GP-PLYP-D3(BJ)": 1.23, "CCSD(T)": 1.18}, {"member": "e⁻ + Si(OMe)2(OiPr) → Si(OMe)2 + OiPr⁻ (X = OiPr, isopropoxo)", "ωB97M-V": 0.97, "PBE0-D3(BJ)": 1.24, "r²SCAN-D4": 1.31, "B2GP-PLYP-D3(BJ)": 1.17, "CCSD(T)": 1.11}, {"member": "e⁻ + Si(OMe)2(OtBu) → Si(OMe)2 + OtBu⁻ (X = OtBu, tert-butoxo)", "ωB97M-V": 0.93, "PBE0-D3(BJ)": 1.21, "r²SCAN-D4": 1.28, "B2GP-PLYP-D3(BJ)": 1.13}], "agreement": {"margin": 0.05, "all methods": {"on_each_member's_sign": {"agree": 18, "disagree": 0}, "on_each_pair's_order": {"agree": 127, "disagree": 4, "too_close_to_tell": 22}}, "PBE0-D3(BJ) against ωB97M-V": {"on_each_member's_sign": {"agree": 18, "disagree": 0}, "on_each_pair's_order": {"agree": 134, "disagree": 2, "too_close_to_tell": 17}, "mean_difference": 0.33, "mean_absolute_difference_as_percent_of_the_mean_size": 26.7, "mean_absolute_difference_in_changes_between_members_as_percent_of_their_mean_size": 7.1}, "r²SCAN-D4 against ωB97M-V": {"on_each_member's_sign": {"agree": 18, "disagree": 0}, "on_each_pair's_order": {"agree": 135, "disagree": 1, "too_close_to_tell": 17}, "mean_difference": 0.393, "mean_absolute_difference_as_percent_of_the_mean_size": 31.9, "mean_absolute_difference_in_changes_between_members_as_percent_of_their_mean_size": 7.6}, "B2GP-PLYP-D3(BJ) against ωB97M-V": {"on_each_member's_sign": {"agree": 18, "disagree": 0}, "on_each_pair's_order": {"agree": 134, "disagree": 1, "too_close_to_tell": 18}, "mean_difference": 0.214, "mean_absolute_difference_as_percent_of_the_mean_size": 17.4, "mean_absolute_difference_in_changes_between_members_as_percent_of_their_mean_size": 5.0}, "CCSD(T) against ωB97M-V": {"on_each_member's_sign": {"agree": 15, "disagree": 0}, "on_each_pair's_order": {"agree": 98, "disagree": 0, "too_close_to_tell": 7}, "mean_difference": 0.123, "mean_absolute_difference_as_percent_of_the_mean_size": 9.5, "mean_absolute_difference_in_changes_between_members_as_percent_of_their_mean_size": 3.1}}}, {"quantity": "the threshold at 0 K of dissociative ionisation, in eV", "methods_and_checks": ["A threshold is the least energy that an electron has to bring for the parts at rest, with no barrier or resonance calculated, and a negative one means that the step gives out energy. Single points in PySCF, in a triple-zeta basis with diffuse functions (quadruple zeta for CCSD(T)), on ωB97X-D3(BJ) structures, with a shared spin–orbit shift and, unless the value is vertical, zero-point energy. A member may never have been made. Each ion has the lowest form that any start reached. Other isomers weren't searched for, and may lie lower. The check that follows covers only the members that are marked as within it. On 16 measured thresholds of dissociative ionisation (of halomethanes, three hydrides and three carbonyls), ωB97M-V is off by a mean of 0.25 eV (2.1%), which passes the limit of 3% that was set beforehand, as do its trends."], "members": [{"member": "e⁻ + SiH(OMe)2 → Si(OMe)2⁺ + H + 2 e⁻ (X = H)", "ωB97M-V": 10.15, "PBE0-D3(BJ)": 10.2, "r²SCAN-D4": 10.19, "B2GP-PLYP-D3(BJ)": 10.12, "CCSD(T)": 10.28}, {"member": "e⁻ + SiMe(OMe)2 → Si(OMe)2⁺ + CH3 + 2 e⁻ (X = Me)", "ωB97M-V": 10.15, "PBE0-D3(BJ)": 10.24, "r²SCAN-D4": 10.06, "B2GP-PLYP-D3(BJ)": 10.09, "CCSD(T)": 10.25}, {"member": "e⁻ + SiEt(OMe)2 → Si(OMe)2⁺ + C2H5 + 2 e⁻ (X = Et)", "ωB97M-V": 9.98, "PBE0-D3(BJ)": 10.04, "r²SCAN-D4": 9.86, "B2GP-PLYP-D3(BJ)": 9.93, "CCSD(T)": 10.1}, {"member": "e⁻ + Si(nPr)(OMe)2 → Si(OMe)2⁺ + nPr + 2 e⁻ (X = nPr, propyl)", "ωB97M-V": 10.01, "PBE0-D3(BJ)": 10.07, "r²SCAN-D4": 9.9, "B2GP-PLYP-D3(BJ)": 9.96, "CCSD(T)": 10.14}, {"member": "e⁻ + SiPh(OMe)2 → Si(OMe)2⁺ + Ph + 2 e⁻ (X = Ph)", "ωB97M-V": 10.59, "PBE0-D3(BJ)": 10.66, "r²SCAN-D4": 10.48, "B2GP-PLYP-D3(BJ)": 10.63}, {"member": "e⁻ + SiF(OMe)2 → Si(OMe)2⁺ + F + 2 e⁻ (X = F)", "ωB97M-V": 12.95, "PBE0-D3(BJ)": 12.95, "r²SCAN-D4": 13.05, "B2GP-PLYP-D3(BJ)": 12.96, "CCSD(T)": 13.11}, {"member": "e⁻ + SiCl(OMe)2 → Si(OMe)2⁺ + Cl + 2 e⁻ (X = Cl)", "ωB97M-V": 11.2, "PBE0-D3(BJ)": 11.31, "r²SCAN-D4": 11.31, "B2GP-PLYP-D3(BJ)": 11.15, "CCSD(T)": 11.27}, {"member": "e⁻ + SiBr(OMe)2 → Si(OMe)2⁺ + Br + 2 e⁻ (X = Br)", "ωB97M-V": 10.45, "PBE0-D3(BJ)": 10.66, "r²SCAN-D4": 10.66, "B2GP-PLYP-D3(BJ)": 10.49, "CCSD(T)": 10.57}, {"member": "e⁻ + SiI(OMe)2 → Si(OMe)2⁺ + I + 2 e⁻ (X = I)", "ωB97M-V": 9.7, "PBE0-D3(BJ)": 9.96, "r²SCAN-D4": 9.9, "B2GP-PLYP-D3(BJ)": 9.78, "CCSD(T)": 9.8}, {"member": "e⁻ + Si(NH2)(OMe)2 → Si(OMe)2⁺ + NH2 + 2 e⁻ (X = NH2, amido)", "ωB97M-V": 10.89, "PBE0-D3(BJ)": 10.95, "r²SCAN-D4": 10.85, "B2GP-PLYP-D3(BJ)": 10.87, "CCSD(T)": 11.01}, {"member": "e⁻ + Si(NMe2)(OMe)2 → Si(OMe)2⁺ + NMe2 + 2 e⁻ (X = NMe2, dimethylamido)", "ωB97M-V": 10.36, "PBE0-D3(BJ)": 10.39, "r²SCAN-D4": 10.27, "B2GP-PLYP-D3(BJ)": 10.39, "CCSD(T)": 10.56}, {"member": "e⁻ + Si(NEtMe)(OMe)2 → Si(OMe)2⁺ + NEtMe + 2 e⁻ (X = NEtMe, ethylmethylamido)", "ωB97M-V": 10.34, "PBE0-D3(BJ)": 10.37, "r²SCAN-D4": 10.24, "B2GP-PLYP-D3(BJ)": 10.37, "CCSD(T)": 10.54}, {"member": "e⁻ + Si(NEt2)(OMe)2 → Si(OMe)2⁺ + NEt2 + 2 e⁻ (X = NEt2, diethylamido)", "ωB97M-V": 10.33, "PBE0-D3(BJ)": 10.35, "r²SCAN-D4": 10.23, "B2GP-PLYP-D3(BJ)": 10.36}, {"member": "e⁻ + Si(OH)(OMe)2 → Si(OMe)2⁺ + OH + 2 e⁻ (X = OH, hydroxo)", "ωB97M-V": 11.8, "PBE0-D3(BJ)": 11.82, "r²SCAN-D4": 11.83, "B2GP-PLYP-D3(BJ)": 11.8, "CCSD(T)": 11.96}, {"member": "e⁻ + Si(OMe)3 → Si(OMe)2⁺ + OCH3 + 2 e⁻ (X = OMe, methoxo)", "ωB97M-V": 11.2, "PBE0-D3(BJ)": 11.18, "r²SCAN-D4": 11.16, "B2GP-PLYP-D3(BJ)": 11.27, "CCSD(T)": 11.43}, {"member": "e⁻ + Si(OMe)2(OEt) → Si(OMe)2⁺ + OEt + 2 e⁻ (X = OEt, ethoxo)", "note": "OEt keeps 1 imaginary mode, of up to 64i cm⁻¹, which pushing the atoms that way didn't remove.", "ωB97M-V": 11.18, "PBE0-D3(BJ)": 11.16, "r²SCAN-D4": 11.14, "B2GP-PLYP-D3(BJ)": 11.26, "CCSD(T)": 11.43}, {"member": "e⁻ + Si(OMe)2(OiPr) → Si(OMe)2⁺ + OiPr + 2 e⁻ (X = OiPr, isopropoxo)", "ωB97M-V": 11.3, "PBE0-D3(BJ)": 11.29, "r²SCAN-D4": 11.25, "B2GP-PLYP-D3(BJ)": 11.37, "CCSD(T)": 11.53}, {"member": "e⁻ + Si(OMe)2(OtBu) → Si(OMe)2⁺ + OtBu + 2 e⁻ (X = OtBu, tert-butoxo)", "ωB97M-V": 11.31, "PBE0-D3(BJ)": 11.29, "r²SCAN-D4": 11.26, "B2GP-PLYP-D3(BJ)": 11.38}], "agreement": {"margin": 0.05, "all methods": {"on_each_member's_sign": {"agree": 18, "disagree": 0}, "on_each_pair's_order": {"agree": 135, "disagree": 4, "too_close_to_tell": 14}}, "PBE0-D3(BJ) against ωB97M-V": {"on_each_member's_sign": {"agree": 18, "disagree": 0}, "on_each_pair's_order": {"agree": 141, "disagree": 0, "too_close_to_tell": 12}, "mean_difference": 0.0556, "mean_absolute_difference_as_percent_of_the_mean_size": 0.6, "mean_absolute_difference_in_changes_between_members_as_percent_of_their_mean_size": 9.1}, "r²SCAN-D4 against ωB97M-V": {"on_each_member's_sign": {"agree": 18, "disagree": 0}, "on_each_pair's_order": {"agree": 137, "disagree": 2, "too_close_to_tell": 14}, "mean_difference": -0.0139, "mean_absolute_difference_as_percent_of_the_mean_size": 0.8, "mean_absolute_difference_in_changes_between_members_as_percent_of_their_mean_size": 13.3}, "B2GP-PLYP-D3(BJ) against ωB97M-V": {"on_each_member's_sign": {"agree": 18, "disagree": 0}, "on_each_pair's_order": {"agree": 144, "disagree": 0, "too_close_to_tell": 9}, "mean_difference": 0.0161, "mean_absolute_difference_as_percent_of_the_mean_size": 0.4, "mean_absolute_difference_in_changes_between_members_as_percent_of_their_mean_size": 6.6}, "CCSD(T) against ωB97M-V": {"on_each_member's_sign": {"agree": 15, "disagree": 0}, "on_each_pair's_order": {"agree": 97, "disagree": 0, "too_close_to_tell": 8}, "mean_difference": 0.155, "mean_absolute_difference_as_percent_of_the_mean_size": 1.4, "mean_absolute_difference_in_changes_between_members_as_percent_of_their_mean_size": 6.8}}}]}